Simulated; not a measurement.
{"formula": "Sr4Ti3NbO12", "space_group": "Im-3m", "property": "magnetic ground state among collinear orders", "method": {"name": "r²SCAN+U (U = 1.4 eV on Ti)", "program": "dft", "known_error": "On oxides and halides with a U in our tests, it told rightly whether a magnet has a net moment or is an antiferromagnet in 158 of 184, missed measured ordered moments by 0.3 μB on average, and gave an order to 10 of 11 that really have none. Its competing phases and elements may have used any of our builds. Put on one zero, their energies agreed within 0.13 meV per atom in nine of ten, but about one magnetic run in fifty ended in another state."}, "caution": "Some of these results are doubtful; see the notes after them.", "values": {"magnetic_order": "none", "kind_of_order_is_decided_in_this_method": false, "net_moment_μB_per_formula_unit": 0.0, "list_of_orders": [{"order": "parallel spins (0.2 μB on Ti)", "energy_meV_per_magnetic_atom": -5.1}, {"order": "no moments", "energy_meV_per_magnetic_atom": 0}]}, "structure": {"cell": {"a": 7.89}, "sites": [["Sr", "8c", 0.25, 0.25, 0.25], ["Ti", "6b", 0, 0.5, 0.5], ["Nb", "2a", 0, 0, 0], ["O", "12d", 0.25, 0, 0.5], ["O", "12e", 0.2507, 0, 0]], "relaxed_in": "r²SCAN+U (U = 1.4 eV on Ti)", "starting_structure": "a calculated one from the Alexandria database"}, "ground_state": {"method": "r²SCAN+U", "program": "dft", "energy_above_hull_meV_per_atom": 4}, "notes_on_the_results": {"notes": ["By their coarse meshes of k-points, the list's energies can be several meV off.", "The magnetic order is undecided, since the lowest states are too close to rank with confidence. One of them has a net moment of 0.7 μB per formula unit, and the values are for another.", "No state is clearly lower than this one, of those found from eight collinear starts. The list's distances and energies, per Ti or Nb atom, are from rougher runs with fewer k-points, on the structure relaxed from parallel spins. With the full k-points, and relaxed only where that promised a gain, this state lies 0.1 meV per Ti or Nb atom above parallel spins. That is so slight that the simpler state is shown by convention.", "The ground state's Fermi level lies about 0.4 eV above a gap of about 2.6 eV, with 1 electron between them for every 20 atoms. A functional without exact exchange, or a high symmetry, can spread out a carrier that the real crystal traps.", "The crystal comes out as a metal with its U, which suits insulators: a U favours moments, and an order of charges or orbitals that would open a gap can be missed."]}}